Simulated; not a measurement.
{"formula": "Y3P2Se", "space_group": "P-3m1", "property": "relaxed structure and formation energy", "method": {"name": "r²SCAN", "program": "dft", "known_error": "On compounds other than oxides and halides in our tests, it missed measured formation enthalpies by 0.06 eV per atom and volumes by 1.6% on average. Its competing phases and elements may have used any of our builds. Put on one zero, their energies agreed within 0.13 meV per atom in nine of ten, but about one magnetic run in fifty ended in another state."}, "notes": ["A learned potential took the relaxation's first steps, and DFT finished it. No distortion of lower symmetry was looked for, except any that an order of spins or orbitals brings, so the crystal may be unstable against one.", "The hull is built from a list of measured and predicted phases of these elements, in the same method. Most of those were relaxed by a learned potential and then loosely by DFT, which in a few left the potential's cell as it was.", "In our tests the cohesive energies of 22 transition metals missed by 0.4 eV per atom on average, and a compound carries its elements' errors in proportion.", "The states at the Fermi level are averaged over about 0.1 eV.", "A label such as Y1 counts that element's sites, in the structure's order.", "The formation energy is relative to hcp Y (ferromagnetic in r²SCAN, unlike the real metal; the moments lower that metal by about 40 meV per Y atom), black P (measured enthalpies usually start from red P or else from white P, which lies higher) and trigonal Se.", "Our list of phases has no other structure of this formula, so none was compared."], "values": {"formation_energy_eV_per_atom": -2.011, "energy_above_hull_meV_per_atom": 0, "cohesive_energy_eV_per_atom": 5.62, "band_gap_eV": 0.0, "states_at_fermi_level_per_eV_per_atom": 0.21, "unenhanced_sommerfeld_coefficient_mJ_per_K2_per_mol_of_atoms": 0.49, "density_g_per_cm3": 4.84, "volume_Å3_per_atom": 23.29, "magnetic_order": "none", "dimensions_of_bonding": 3, "is_polar": false, "nearest_neighbours_Å": {"Y–P": 2.76, "Y–Se": 2.97}, "neighbours": {"Y1": "6 P at 2.85 Å [YP₆ octahedron]", "Y2": "3 P at 2.76 Å and 3 Se at 2.97 Å [YP₃Se₃ octahedron, angles 85 to 94°]", "P": "6 Y (3 at 2.76 and 3 at 2.85 Å)", "Se": "6 Y at 2.97 Å"}, "shortest_distances_of_other_pairs_Å": {"Y–Y": 3.9}, "lowest_mixture_of_other_formulas": [{"formula": "Y5P4Se", "space_group": "C2/m", "share_of_atoms": 0.556, "formation_energy_eV_per_atom": -1.971, "structure_is_by_analogy": true}, {"formula": "Y2PSe", "space_group": "R-3m", "share_of_atoms": 0.444, "formation_energy_eV_per_atom": -2.048, "structure_is_by_analogy": true}], "energy_above_that_mixture_meV_per_atom": -5}, "structure": {"cell": {"a": 4.028, "c": 9.948}, "sites": [["Y", "1a", 0, 0, 0], ["Y", "2d", "1/3", "2/3", 0.3146], ["P", "2d", "1/3", "2/3", 0.8348], ["Se", "1b", 0, 0, 0.5]], "relaxed_in": "r²SCAN", "before_relaxation": {"source": "a calculated one from the Open Quantum Materials Database", "space_group": "P-3m1", "cell": {"a": 4.028, "c": 9.952}, "sites": [["Y", "1a", 0, 0, 0], ["Y", "2d", "1/3", "2/3", 0.3142], ["P", "2d", "1/3", "2/3", 0.8356], ["Se", "1b", 0, 0, 0.5]]}}, "notes_on_the_results": {"notes": ["Through its 6 P, Y1 shares edges with 12 Y, and corners with 6 Y (Y–P–Y 177°). Through its 3 P and 3 Se, Y2 shares edges with 12 Y, and corners with 6 Y (Y–P/Se–Y 177 to 180°).", "The relaxed crystal is itself among the listed phases, one from OQMD.", "No lower state came from starting with parallel spins."]}, "run_times": {"relaxation_and_ground_state": ["The learned potential PET-MAD, first guess at the structure, which DFT may not use (6 atoms): 9 s on 4 vCPUs (Intel Xeon).", "r²SCAN single point, 5 runs (6 atoms): from 7 s (243 k-points, light settings) to 10 s (576 k-points) on 4 vCPUs (AMD EPYC), summing to 44 s.", "r²SCAN relaxation (6 atoms, 243 k-points, 5 steps): 13 s on 4 vCPUs (AMD EPYC).", "r²SCAN single point with band energies (6 atoms, 400 k-points, bands at 206 k-points): 25 s on 4 vCPUs (AMD EPYC).", "Together these used 6.1 vCPU-minutes."]}}